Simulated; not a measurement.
{"title": "Ligand exchange on a hydrogen-ended face, on Si(100)-(2×1), with one H on each dimer atom: Si₂Cl₆ binds at Si–H and loses Cl as HCl", "sort": "ligand exchange on a hydrogen-ended face", "process": "Steps of this sort occur in a precursor's half-cycle of atomic layer deposition. These molecules and this surface are one of many combinations that were calculated for comparison, and need not be a working process.", "equation": "Si–H* + Si₂Cl₆ → Si–Si(SiCl₃)Cl₂* + HCl", "notation": "A star marks what is bound to the surface. SiCl₃ is trichlorosilyl.", "surface": "Si(100)-(2×1), with one H on each dimer atom", "molecules": ["Si₂Cl₆, hexachlorodisilane (HCDS)", "HCl, hydrogen chloride"], "series": [{"series": "on several surfaces: Si₂Cl₆ binds at X–H and loses Cl as HCl", "what_changes": "the surface", "here": "Si(100)-(2×1), with one H on each dimer atom"}, {"series": "on Si(100)-(2×1), with one H on each dimer atom: a precursor of Si binds at Si–H and loses Cl as HCl", "what_changes": "the rest of the precursor", "here": "Si₂Cl₆"}], "method": {"slab": "The slab was cut from the bulk crystal, with 7 atomic layers and an H-capped back. The lowest 2 layers and their H are held. The cell has r²SCAN+rVV10's own lattice constants. This is the flat monohydride, whereas a wafer that was last cleaned in HF is rougher and richer in H. For this record DFT relaxed all but the 32 held atoms of the slab's 80 (Si₅₆H₂₄), in a periodic cell of 10.87 by 10.87 Å at 90° (1.18 nm²) that is 30 Å high.", "dft": "Plane-wave PAW DFT in our DFT code, with a cutoff of 510 eV (around which the plane waves fade out), a 2×2 mesh of k-points shifted from Γ by 0.5 and 0.5 of a step, Gaussian smearing of 0.01 eV and a dipole correction. Each gas is one molecule in a box, at the same cutoff. Structures were converged on r²SCAN+rVV10's own forces, to 0.03 eV/Å unless a doubt says otherwise, by our optimiser, in which a learned potential only chooses the next point. Each energy is then a single point with a search for lower electronic states, magnetic ones included. The values in HSE06-D3(BJ), rev-vdW-DF2, RPBE and ωB97M-V are such single points on r²SCAN+rVV10's structures, and not those methods' own minima or saddles. RPBE has no dispersion term, so can put a state that dispersion binds, as it does a large adsorbed molecule, far too high.", "search": "Paths were searched with the potential PET-MAD (PET-MAD-S 1.6, learned from r²SCAN without spin), with D3(BJ) added. From 2 choices of reacting atoms it relaxed 224 poses with the bonds half made, tried to climb from 32 of them to saddles, and drove the bonds from 20 other starts, and found 18 paths, repeats included. A second learned potential made 178 further searches for saddles and relaxed 200 poses of the adsorbed gas. The path that is given began as the second potential's proposal. 4 of the lowest paths were then tried in DFT. The record gives one that runs downhill from the gas if there is one, and otherwise the lowest, preferring those without side reactions. Each saddle has a negative curvature in DFT, and was followed down on both sides. A lower path, or another reaction altogether, may exist. Any barrier between the gas and the path's start wasn't searched for in DFT.", "clusters": "A value “on a cluster” is the slab's in ωB97M-V, plus the named method's less ωB97M-V's on H10Cl6Si6, which is cut from each structure around the reacting atoms, with H on its 8 cut bonds. A gas is its own cluster. Those runs are our DFT code's, all-electron and scalar-relativistic, with the functionals in x2c-TZVPPall with added diffuse functions, and with no counterpoise correction. CCSD(T) is on restricted Hartree–Fock orbitals, with a frozen core and frozen natural orbitals, in x2c-TZVPPall, and MP2 adds the step to x2c-QZVPPall with diffuse functions, without extrapolating. Whatever the cluster leaves out, such as most of a molecule's binding by dispersion, stays the hybrid's. As a test of the cut, the change from r²SCAN+rVV10 to ωB97M-V in the barrier differs by 0.05 eV between cluster and slab, or 3% of that value.", "zero_point_terms": "They are harmonic, from the vibrations of 14 atoms at and around the reacting bonds, with all the others held. Each is for r²SCAN+rVV10's own states, and needn't suit a method whose value is between others.", "warnings": "The optimiser's points go through the program's interface for dynamics, which can warn of a trajectory's energy whenever the search jumps to an unrelated structure. A real change of electronic state at a given structure shows against its single point, and is then listed as a doubt."}, "known_errors": ["This sort of step hasn't been checked against measurements. Where 17 of our saddles' energies from the gas were set against experiments, mostly for small molecules on silicon and metals, r²SCAN+rVV10 was off by 0.38 eV on average (70% of their mean size), and too low in 16. On the same structures the error was 0.30 eV (55%) in rev-vdW-DF2, 0.28 eV (51%) in RPBE.", "In 97 random steps of this kind, searched with one potential, a second search with twice the tries found a path more than 0.1 eV lower, or one with no barrier, in 16, where barriers averaged 0.9 eV. Three slower ones hadn't ended, and neither search can find a mechanism that wasn't among its routes.", "On our structures, mostly of non-metals, VASP's single points repeated 133 of r²SCAN+rVV10's barriers to 0.008 eV on average (1% of their mean size), and 159 reaction energies to 0.012 eV (1%). A finer k-mesh moved such values by under 0.01 eV on average (under 1%), and by 0.17 eV at most.", "Energies are electronic ones, extrapolated to no smearing, with no zero-point, thermal or entropy terms and no spin–orbit coupling. They hold for this slab and coverage, and the slab's size wasn't varied for this case."], "reacting_bonds": {"site_and_mechanism": "at a SiH bonded to three Si, with that group's own hydrogen", "bonds_to_form": ["H79–Cl87", "Si81–Si55"], "bonds_to_break": ["Si55–H79", "Si81–Cl87"]}, "outcome": "One saddle was found on the path.", "values": [{"quantity": "barrier", "definition": "The energy of the saddle less that of the adsorbed complex. The path itself starts 0.15 eV above the latter, and no barrier between those two was calculated.", "eV": {"r²SCAN+rVV10": 1.88, "CCSD(T) on a cluster": 2.13, "HSE06-D3(BJ)": 1.87, "rev-vdW-DF2": 1.73, "RPBE": 2.15, "ωB97M-V": 2.1}, "agreement": "The slab's 4 methods with dispersion span 0.37 eV, or 20% of r²SCAN+rVV10's value.", "zero_point_term_to_add_eV": {"r²SCAN+rVV10": -0.08}}, {"quantity": "saddle's energy from the gas", "definition": "The energy of the saddle less that of the reactants apart. It's negative where the saddle lies below the gas's level.", "eV": {"r²SCAN+rVV10": 1.42, "CCSD(T) on a cluster": 1.51, "HSE06-D3(BJ)": 1.18, "rev-vdW-DF2": 1.27, "RPBE": 2.71, "ωB97M-V": 1.46}, "agreement": "The slab's 4 methods with dispersion agree on the sign, and span 0.28 eV, or 20% of r²SCAN+rVV10's value. RPBE, without dispersion, has the same sign as r²SCAN+rVV10.", "zero_point_term_to_add_eV": {"r²SCAN+rVV10": -0.06}}, {"quantity": "reverse barrier", "definition": "The energy of the saddle less that of the path's end.", "eV": {"r²SCAN+rVV10": 1.03, "CCSD(T) on a cluster": 1.29, "HSE06-D3(BJ)": 1.16, "rev-vdW-DF2": 0.97, "RPBE": 1.02, "ωB97M-V": 1.25}, "agreement": "The slab's 4 methods with dispersion span 0.28 eV, or 27% of r²SCAN+rVV10's value.", "zero_point_term_to_add_eV": {"r²SCAN+rVV10": -0.06}}, {"quantity": "largest rise", "definition": "Each method's own largest rise from one state to a later one, between the reactants and the products, among the states that it calculated. In r²SCAN+rVV10 it's from the adsorbed complex to the saddle.", "eV": {"r²SCAN+rVV10": 1.88, "CCSD(T) on a cluster": 2.13, "HSE06-D3(BJ)": 1.87, "rev-vdW-DF2": 1.73, "RPBE": 2.71, "ωB97M-V": 2.1}, "agreement": "The slab's 4 methods with dispersion span 0.37 eV, or 20% of r²SCAN+rVV10's value.", "zero_point_term_to_add_eV": {"r²SCAN+rVV10": -0.08}}, {"quantity": "adsorption energy", "definition": "The energy of the adsorbed complex less that of the reactants apart. It's negative where the gas binds, before it reacts. Only places near the reacting sites were searched.", "eV": {"r²SCAN+rVV10": -0.46, "CCSD(T) on a cluster": -0.63, "HSE06-D3(BJ)": -0.69, "rev-vdW-DF2": -0.46, "RPBE": 0.56, "ωB97M-V": -0.64}, "agreement": "The slab's 4 methods with dispersion agree on the sign, and span 0.23 eV, or 50% of r²SCAN+rVV10's value. RPBE, without dispersion, has the opposite sign to r²SCAN+rVV10.", "zero_point_term_to_add_eV": {"r²SCAN+rVV10": 0.02}}, {"quantity": "reaction energy", "definition": "The energy of the products apart less that of the reactants apart. It's negative where the step releases energy. The surface after was relaxed from this path's end, and may not be in its lowest form.", "eV": {"r²SCAN+rVV10": 0.39, "CCSD(T) on a cluster": 0.22, "HSE06-D3(BJ)": 0.03, "rev-vdW-DF2": 0.29, "RPBE": 1.09, "ωB97M-V": 0.27}, "agreement": "The slab's 4 methods with dispersion agree on the sign, and span 0.36 eV, or 92% of r²SCAN+rVV10's value. RPBE, without dispersion, has the same sign as r²SCAN+rVV10.", "zero_point_term_to_add_eV": {"r²SCAN+rVV10": -0.04}}, {"quantity": "reaction energy to the lowest product found", "definition": "The same equation's energy, to the lowest product of a separate search over sites and conformers, which a learned potential proposed and DFT relaxed. No path to that product was calculated. This case's series take this value. Its route or site, before it relaxed: at a SiH bonded to three Si, with that group's own hydrogen. In it Si55 is bonded to Si81, Si42, Si47 and Si54; Si81 is bonded to Cl86, Cl88, Si83 and Si55.", "eV": {"r²SCAN+rVV10": 0.3, "HSE06-D3(BJ)": -0.07, "rev-vdW-DF2": 0.19, "RPBE": 0.99, "ωB97M-V": 0.18}, "agreement": "The slab's 4 methods with dispersion disagree on the sign, and span 0.37 eV, or 123% of r²SCAN+rVV10's value. RPBE, without dispersion, has the same sign as r²SCAN+rVV10."}, {"quantity": "reaction energy before anything leaves", "definition": "The energy of the path's end less that of the reactants apart.", "eV": {"r²SCAN+rVV10": 0.38, "CCSD(T) on a cluster": 0.22, "HSE06-D3(BJ)": 0.01, "rev-vdW-DF2": 0.3, "RPBE": 1.7, "ωB97M-V": 0.21}, "agreement": "The slab's 4 methods with dispersion agree on the sign, and span 0.37 eV, or 97% of r²SCAN+rVV10's value. RPBE, without dispersion, has the same sign as r²SCAN+rVV10.", "zero_point_term_to_add_eV": {"r²SCAN+rVV10": 0.0}}, {"quantity": "desorption energy of what leaves", "definition": "The energy of the products apart less that of the path's end. It includes the surface's relaxation afterwards, and no barrier to it was searched for.", "eV": {"r²SCAN+rVV10": 0.0, "CCSD(T) on a cluster": 0.0, "HSE06-D3(BJ)": 0.01, "rev-vdW-DF2": -0.02, "RPBE": -0.61, "ωB97M-V": 0.06}, "agreement": "The slab's 4 methods with dispersion lie on both sides of zero, and span 0.08 eV.", "zero_point_term_to_add_eV": {"r²SCAN+rVV10": -0.04}}], "rate_constants": {"about": "log₁₀ of rates in s⁻¹ over one saddle at one site, by harmonic transition-state theory. Each takes its method's energies, and r²SCAN+rVV10's quantum vibrations of the atoms that the zero-point terms cover, with those under 50 cm⁻¹ raised to that. The spread is that of the methods with dispersion. It isn't the whole error, since tunnelling, other paths, anharmonic motion and the other atoms' entropy are left out. None is given where a barrier is too low for the theory, or from a molecule that the method binds by under 3kT. They haven't been checked against measurements, and aren't rates of growth or etching.", "tables": [{"of": "From the gas over the saddle. It's for a free site and an ideal gas at 1 Torr, and holds while adsorbed molecules mostly desorb again. None is given where they would mostly fill the site.", "rates": [{"celsius": 100, "log10_per_second": {"r²SCAN+rVV10": -18.7, "CCSD(T) on a cluster": -19.8, "HSE06-D3(BJ)": -15.4, "rev-vdW-DF2": -16.6, "RPBE": -36.1, "ωB97M-V": -19.2}, "spread_in_decades": 4.4}, {"celsius": 200, "log10_per_second": {"r²SCAN+rVV10": -14.6, "CCSD(T) on a cluster": -15.5, "HSE06-D3(BJ)": -12.0, "rev-vdW-DF2": -13.0, "RPBE": -28.3, "ωB97M-V": -14.9}, "spread_in_decades": 3.5}, {"celsius": 300, "log10_per_second": {"r²SCAN+rVV10": -11.8, "CCSD(T) on a cluster": -12.6, "HSE06-D3(BJ)": -9.7, "rev-vdW-DF2": -10.5, "RPBE": -23.2, "ωB97M-V": -12.2}, "spread_in_decades": 2.9}, {"celsius": 400, "log10_per_second": {"r²SCAN+rVV10": -9.9, "CCSD(T) on a cluster": -10.5, "HSE06-D3(BJ)": -8.1, "rev-vdW-DF2": -8.8, "RPBE": -19.6, "ωB97M-V": -10.2}, "spread_in_decades": 2.4}]}, {"of": "From the adsorbed complex over the saddle. The molecule can desorb instead, so this doesn't rank gases by how readily they react.", "rates": [{"celsius": 100, "log10_per_second": {"r²SCAN+rVV10": -11.6, "CCSD(T) on a cluster": -15.0, "HSE06-D3(BJ)": -11.4, "rev-vdW-DF2": -9.5, "RPBE": null, "ωB97M-V": -14.5}, "spread_in_decades": 5.5}, {"celsius": 200, "log10_per_second": {"r²SCAN+rVV10": -6.4, "CCSD(T) on a cluster": -9.0, "HSE06-D3(BJ)": -6.2, "rev-vdW-DF2": -4.7, "RPBE": null, "ωB97M-V": -8.7}, "spread_in_decades": 4.3}, {"celsius": 300, "log10_per_second": {"r²SCAN+rVV10": -3.0, "CCSD(T) on a cluster": -5.2, "HSE06-D3(BJ)": -2.8, "rev-vdW-DF2": -1.6, "RPBE": null, "ωB97M-V": -4.9}, "spread_in_decades": 3.6}, {"celsius": 400, "log10_per_second": {"r²SCAN+rVV10": -0.6, "CCSD(T) on a cluster": -2.4, "HSE06-D3(BJ)": -0.5, "rev-vdW-DF2": 0.6, "RPBE": null, "ωB97M-V": -2.2}, "spread_in_decades": 3.0}]}]}, "states": {"about": "All of these are r²SCAN+rVV10's, unless a key names another method. An atom's number is its place in the cell, and a bonded neighbour is any atom within about 1.3 times the sum of the covalent radii, which at a saddle can be a mere contact. Energies count from the surface before the step, with any arriving gas far away. An imaginary wavenumber is from DFT's curvature along a direction that the optimiser's model gave, so its size is a lower limit. Stiff vibrations are the harmonic ones above 1300 cm⁻¹, of the atoms around the reacting bonds alone. Bader's charges are left out where their basins were doubtful, and on a slab with covalent bonds between like atoms, where their signs can mislead. Löwdin's are on another scale, and are too positive by the electrons that their orbitals miss, as their mean shows. A slab's gap and edges are those of the whole thin slab at its k-points, surface states and underside included, so they aren't the material's own. Those points omit Γ, so they can overstate even the slab's gap, and serve only to compare states. Where a molecule has no bound empty level, its LUMO is a state of its box. The dipole is the whole cell's, and is positive where its positive end is on top.", "in_order": [{"state": "the surface before the step", "is": "a minimum", "lengths_Å": {"Si55–H79": 1.49}, "stiff_vibrations_per_cm": [2154, 2161], "bonded_neighbours_Å": {"Si55": "H79 1.49, Si42 2.36, Si47 2.36, Si54 2.41", "H79": "Si55 1.49"}, "loewdin_charges_e": {"Si55": 0.15, "H79": -0.04, "mean of all atoms": 0.04}, "gap_eV": {"r²SCAN+rVV10": 1.69, "HSE06-D3(BJ)": 2.12}, "band_edges_from_the_vacuum_eV": {"r²SCAN+rVV10": {"highest_filled": -5.24, "lowest_empty": -3.56}, "HSE06-D3(BJ)": {"highest_filled": -5.49, "lowest_empty": -3.37}}, "dipole_e_Å": 0.04}, {"state": "the arriving gas", "is": "a molecule of Si₂Cl₆", "lengths_Å": {"Si81–Cl87": 2.03}, "bonded_neighbours_Å": {"Si81": "Cl87 2.03, Cl86 2.03, Cl88 2.03, Si83 2.33", "Cl87": "Si81 2.03"}, "loewdin_charges_e": {"Si81": 0.91, "Cl87": -0.2, "mean of all atoms": 0.08}, "homo_lumo_gap_eV": {"r²SCAN+rVV10": 6.07, "HSE06-D3(BJ)": 6.81}}, {"state": "the adsorbed complex", "is": "a minimum off the path, the lowest that was found with the gas whole, which may lie at another site", "energy_eV": -0.46, "lengths_Å": {"Si81–Cl87": 2.04, "Si81–H76": 2.77, "Si83–H76": 2.84}, "stiff_vibrations_per_cm": [2156, 2196], "bonded_neighbours_Å": {"H76": "Si52 1.49", "Si81": "Cl88 2.04, Cl87 2.04, Cl86 2.04, Si83 2.36", "Si83": "Cl84 2.04, Cl85 2.04, Cl82 2.04, Si81 2.36", "Cl87": "Si81 2.04"}, "loewdin_charges_e": {"H76": -0.1, "Si81": 0.89, "Si83": 0.9, "Cl87": -0.2, "mean of all atoms": 0.04}, "gap_eV": {"r²SCAN+rVV10": 1.68, "HSE06-D3(BJ)": 2.11}, "dipole_e_Å": 0.01}, {"state": "the path's start", "is": "a minimum", "energy_eV": -0.32, "lengths_Å": {"H79–Cl87": 3.14, "Si81–Si55": 4.46, "Si55–H79": 1.49, "Si81–Cl87": 2.04}}, {"state": "the saddle", "is": "a saddle", "energy_eV": 1.42, "lengths_Å": {"H79–Cl87": 1.87, "Si81–Si55": 2.73, "Si55–H79": 1.74, "Si81–Cl87": 2.92}, "angles_deg": {"Si55–H79–Cl87": 140, "Si81–Cl87–H79": 32, "H79–Si55–Si81": 36, "Cl87–Si81–Si55": 74}, "imaginary_wavenumber_per_cm": 536, "stiff_vibrations_per_cm": [1467, 2196], "bonded_neighbours_Å": {"Si55": "H79 1.74, Si47 2.35, Si42 2.35, Si54 2.41, Si81 2.73", "H79": "Si81 1.66, Si55 1.74", "Si81": "H79 1.66, Cl88 2.03, Cl86 2.07, Si83 2.34, Si55 2.73", "Cl87": "none"}, "loewdin_charges_e": {"Si55": 0.17, "H79": 0.05, "Si81": 0.76, "Cl87": -0.49, "mean of all atoms": 0.04}, "gap_eV": {"r²SCAN+rVV10": 1.59, "HSE06-D3(BJ)": 2.02}, "dipole_e_Å": -0.19}, {"state": "the path's end", "is": "a minimum", "energy_eV": 0.38, "lengths_Å": {"H79–Cl87": 1.3, "Si81–Si55": 2.37, "Si55–H79": 3.67, "Si81–Cl87": 3.42}, "stiff_vibrations_per_cm": [2187, 2683], "bonded_neighbours_Å": {"Si55": "Si81 2.37, Si42 2.37, Si47 2.38, Si54 2.42", "H79": "Cl87 1.30", "Si81": "Cl88 2.07, Cl86 2.08, Si83 2.37, Si55 2.37", "Cl87": "H79 1.30"}, "loewdin_charges_e": {"Si55": 0.01, "H79": 0.25, "Si81": 0.61, "Cl87": -0.15, "mean of all atoms": 0.04}, "gap_eV": {"r²SCAN+rVV10": 1.68, "HSE06-D3(BJ)": 2.11}, "dipole_e_Å": -0.22}, {"state": "the surface after the step", "is": "a minimum", "lengths_Å": {"Si81–Si55": 2.34}, "stiff_vibrations_per_cm": [2177], "bonded_neighbours_Å": {"Si55": "Si81 2.34, Si47 2.37, Si42 2.37, Si54 2.41", "Si81": "Cl88 2.06, Cl86 2.07, Si83 2.32, Si55 2.34"}, "loewdin_charges_e": {"Si55": -0.01, "Si81": 0.62, "mean of all atoms": 0.04}, "gap_eV": {"r²SCAN+rVV10": 1.69, "HSE06-D3(BJ)": 2.12}, "band_edges_from_the_vacuum_eV": {"r²SCAN+rVV10": {"highest_filled": -5.6, "lowest_empty": -3.9}, "HSE06-D3(BJ)": {"highest_filled": -5.87, "lowest_empty": -3.74}}, "dipole_e_Å": -0.19}, {"state": "the leaving gas", "is": "a molecule of HCl", "lengths_Å": {"H79–Cl87": 1.28}, "stiff_vibrations_per_cm": [2974], "bonded_neighbours_Å": {"H79": "Cl87 1.28", "Cl87": "H79 1.28"}, "loewdin_charges_e": {"H79": 0.28, "Cl87": -0.19, "mean of all atoms": 0.05}, "homo_lumo_gap_eV": {"r²SCAN+rVV10": 7.77, "HSE06-D3(BJ)": 8.29}}]}, "structures": {"about": "Positions in Å of the reacting groups and the atoms that hold them, with the vacuum along +z. The slab is periodic in its plane, so two bonded atoms may be printed a cell apart. The minima and saddles are r²SCAN+rVV10's.", "the path's start": "Si42 6.87 9.44 13.71; Si47 9.59 12.16 13.74; Si54 10.37 8.65 14.94; Si55 8.66 10.35 14.93; H79 8.26 10.68 16.32; Si81 8.19 12.45 18.83; Cl82 6.41 14.93 20.63; Si83 8.09 13.79 20.73; Cl84 8.03 12.63 22.40; Cl85 9.73 14.99 20.78; Cl86 6.56 11.23 18.78; Cl87 8.17 13.69 17.21; Cl88 9.90 11.35 18.84", "the saddle": "Si42 6.84 9.42 13.75; Si47 9.61 12.18 13.73; Si54 10.46 8.60 14.91; Si55 8.74 10.29 14.81; H79 8.27 11.36 16.10; Si81 8.48 10.51 17.52; Cl82 5.05 11.12 17.67; Si83 6.72 11.31 18.84; Cl84 6.55 10.01 20.40; Cl85 6.87 13.16 19.64; Cl86 8.24 8.46 17.68; Cl87 7.97 13.17 16.43; Cl88 10.36 11.00 18.12", "the path's end": "Si42 6.88 9.42 13.77; Si47 9.58 12.14 13.77; Si54 10.44 8.61 14.89; Si55 8.71 10.30 15.00; H79 9.40 13.49 16.69; Si81 8.49 10.21 17.36; Cl82 5.07 11.07 17.33; Si83 6.62 10.88 18.65; Cl84 6.11 9.41 19.97; Cl85 6.82 12.58 19.74; Cl86 8.46 8.18 17.76; Cl87 8.10 13.55 16.72; Cl88 10.21 10.98 18.20"}, "run_times": ["search for the step's paths with the learned potential PET-MAD and D3(BJ) (88 atoms): 2,391 s on 16 vCPUs (AMD EPYC).", "first guesses at the step's saddles with the learned potential PET-MAD and D3(BJ) (88 atoms): 341 s on 16 vCPUs (AMD EPYC).", "searches for saddles and their ends with a learned potential, and not DFT, 3 runs (88 atoms): 32 to 335 s each on one shared H100.", "turning groups about their bonds, with no energies: 2 s on 4 vCPUs (AMD EPYC).", "relaxations with a learned potential, and not DFT, 2 runs (86 to 88 atoms): 15 to 20 s each on one shared H100.", "checks of the proposed structures with the learned potential PET-MAD and D3(BJ), 2 runs (88 atoms): 32 to 63 s each on 8 vCPUs (AMD EPYC).", "r²SCAN+rVV10 relaxation in our DFT code, with the learned potential PET-MAD choosing the steps, 10 runs (80 to 88 atoms): 33 to 153 s each on 16 vCPUs (AMD EPYC, AMD EPYC 9755, Intel Xeon).", "r²SCAN+rVV10 single point in our DFT code, with a search for lower electronic states, 13 runs (80 to 88 atoms): 60 to 141 s each on 16 vCPUs (AMD EPYC, Intel Xeon).", "r²SCAN+rVV10 relaxation of a molecule in our DFT code, with the learned potential PET-MAD choosing the steps, 2 runs (2 to 8 atoms): 16 to 21 s each on 8 vCPUs (AMD EPYC).", "r²SCAN+rVV10 single point of a molecule in our DFT code, with a search for lower electronic states, 2 runs (2 to 8 atoms): 16 to 29 s each on 8 vCPUs (AMD EPYC).", "r²SCAN+rVV10 search for saddles and their ends in our DFT code, with the learned potential PET-MAD choosing the steps (88 atoms): 1,505 s on 16 vCPUs (AMD EPYC 9755).", "search for the lowest product with the learned potential PET-MAD and D3(BJ) (88 atoms): 288 s on 16 vCPUs (AMD EPYC).", "rev-vdW-DF2 single point in our DFT code, with a search for lower electronic states, 2 runs (80 to 86 atoms): 32 to 55 s each on 16 vCPUs (AMD EPYC, Intel Xeon).", "RPBE single point in our DFT code, with a search for lower electronic states, 2 runs (80 to 86 atoms): 24 to 41 s each on 16 vCPUs (AMD EPYC).", "HSE06-D3(BJ) single point in our DFT code, with a search for lower electronic states (86 atoms): 246 s on 16 vCPUs (AMD EPYC).", "ωB97M-V single point in our DFT code, with a search for lower electronic states (86 atoms): 759 s on 16 vCPUs (AMD EPYC 9R45).", "rev-vdW-DF2 single point of a molecule in our DFT code, with a search for lower electronic states, 2 runs (2 to 8 atoms): 17 to 33 s each on 8 vCPUs (AMD EPYC, Intel Xeon).", "RPBE single point of a molecule in our DFT code, with a search for lower electronic states, 2 runs (2 to 8 atoms): 11 to 18 s each on 8 vCPUs (AMD EPYC, Intel Xeon).", "HSE06-D3(BJ) single point of a molecule in our DFT code, with a search for lower electronic states (8 atoms): 14 s on one H200.", "ωB97M-V single point of a molecule in our DFT code, with a search for lower electronic states (8 atoms): 13 s on one H200.", "HSE06-D3(BJ) single point of a molecule in our DFT code, with a search for lower electronic states (2 atoms): 21 s on 8 vCPUs (AMD EPYC).", "ωB97M-V single point of a molecule in our DFT code, with a search for lower electronic states (2 atoms): 32 s on 8 vCPUs (AMD EPYC).", "HSE06-D3(BJ) single point in our DFT code, with a search for lower electronic states (80 atoms): 20 s on one H200.", "ωB97M-V single point in our DFT code, with a search for lower electronic states (80 atoms): 43 s on one H200.", "rev-vdW-DF2 single points on 4 structures in our DFT code, with a search for lower electronic states (88 atoms): 410 s on 16 vCPUs (Intel Xeon).", "RPBE single points on 4 structures in our DFT code, with a search for lower electronic states (88 atoms): 241 s on 16 vCPUs (Intel Xeon).", "HSE06-D3(BJ) single points on 4 structures in our DFT code, with a search for lower electronic states (88 atoms): 1,244 s on 16 vCPUs (AMD EPYC 9R45).", "ωB97M-V single points on 4 structures in our DFT code, with a search for lower electronic states (88 atoms): 4,178 s on 16 vCPUs (AMD EPYC).", "r²SCAN+rVV10 force constants by finite differences in our DFT code, 5 runs (80 to 88 atoms): 232 to 1,324 s each on 16 vCPUs (AMD EPYC, Intel Xeon).", "r²SCAN+rVV10 force constants by finite differences in our DFT code, 2 runs (2 to 8 atoms): 56 to 207 s each on 8 vCPUs (AMD EPYC).", "single points of a molecule or a capped cluster in HSE06-D3(BJ), ωB97M-V, r²SCAN+rVV10, in a triple-zeta basis, in our DFT code, 7 runs (2 to 22 atoms): 4 to 43 s each on 8 vCPUs (AMD EPYC, Intel Xeon).", "CCSD(T) of a molecule or a capped cluster in a triple-zeta basis, with MP2 in a quadruple-zeta one, in our DFT code, 2 runs (2 to 14 atoms): 4 to 92 s each on 8 vCPUs (Intel Xeon).", "CCSD(T) of a molecule or a capped cluster in a triple-zeta basis, with MP2 in a quadruple-zeta one, in our DFT code (8 atoms): 35 s on 16 vCPUs (AMD EPYC).", "CCSD(T) of a molecule or a capped cluster in a triple-zeta basis, with MP2 in a quadruple-zeta one, in our DFT code, 4 runs (20 to 22 atoms): 117 to 882 s each on 32 vCPUs (AMD EPYC, Intel Xeon)."]}